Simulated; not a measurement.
{"molecule": "SiF3(NiPr2)", "what": "How (diisopropylamino)trifluorosilane ionises, takes up an electron and breaks into ions, in the gas", "formula": "C6H14F3NSi", "ligands": {"NiPr2": "diisopropylamido"}, "about": "Each species is calculated as one molecule in vacuum, in its lowest form found. Molecules are chosen to fill series, and some have never been made.", "series": ["The ions of Si(NiPr2)X3, in the gas", "The ions of SiF3X, in the gas", "The ions of SiFₙ(NiPr2), in the gas", "Ions by the loss of X from Si(NiPr2)X3, in the gas", "Ions by the loss of F from SiF3X, in the gas", "Ions by the loss of NiPr2 from Si(NiPr2)X3, in the gas", "Ions by the loss of X from SiF3X, in the gas", "Ions by the loss of NiPr2 from SiFₙ(NiPr2), in the gas"], "method": {"program": "PySCF 2.15.1, with density fitting. Our own code converges most of its orbitals, by direct minimisation, moves the atoms, and does some of its sums in a faster order.", "structures": "Relaxed in ωB97X-D3(BJ) and def2-TZVP (def2-SVP on C and H past 12 atoms), with core potentials beyond Kr, and with diffuse s and p functions for an anion. Differences of its forces gave the harmonic vibrations. Hirshfeld's charges and spins rest on spherical, spin-restricted Hartree–Fock atoms in their ground configurations, with fractional fillings.", "search": "A neutral's shapes, conformers and spins were searched with the learned potential OrbMol-v2, and then with DFT. Each ion was relaxed in its likely spins, first in def2-SVP, from the neutral's structure, from forms that the potential proposed and, with up to 8 atoms, from stretched and bent ones. NiPr2⁺ also started with a hydrogen moved on to the radical's N, O or S. An ion is given in the lowest form that any start reached, even if its bonds changed. Other isomers weren't searched for, and may lie lower.", "energies": "Differences of single points on those structures, with all electrons and scalar relativity (X2C), in x2c-TZVPPall with diffuse s, p and d functions (on H, x2c-TZVPall with a diffuse s). Each electronic state is the lowest found in ωB97X-D3(BJ), and the other methods start from it. Open shells are unrestricted, and so is a singlet where that was found to lower it. The main method is ωB97M-V, whose VV10 term is added after convergence, and B2GP-PLYP is a double hybrid. Each species has the spin that is lowest in ωB97M-V, unless all three other functionals put another lower. PBE0, and r²SCAN more so, tend to spread a hole or an extra electron too widely, which makes such ions too stable. An anion counts only if it holds its electron, in ωB97M-V and at its own structure, since the energy of one that doesn't depends on the basis.", "shared_terms": "Every method's value includes the same spin–orbit shift, from two-component X2C with Boettger's screening, in a split-valence basis, with 30% exact and 70% non-collinear Slater exchange, whose spin part is scaled where a transition metal's spin would otherwise change. In tests that scaling itself lowered a state by up to 0.14 eV (2% of an ionisation energy), and which states had it isn't recorded. The shift can also miss much of a degenerate level's lowering, which matters most in small radicals of heavy metals. Adiabatic values and thresholds are for 0 K, with the same unscaled zero-point energies. Vertical ones have none. An affinity is positive where the anion lies below the neutral.", "neutrals_whose_search_was_refined_in_PBE0-D3(BJ)_in_dft": ["SiF3(NiPr2)", "SiF3", "NiPr2"]}, "checks_against_measurements": ["On 58 measured vertical ionisation energies of main-group molecules (all closed-shell, and mostly halides, hydrides and organics), ωB97M-V is off by a mean of 0.14 eV (1.3%), which passes the limit of 3% that was set beforehand, as do its trends. It had no case like this one, so this counts as unchecked.", "On 34 measured adiabatic ionisation energies of main-group molecules (mostly small hydrides, halides and alkyls, and none of Ga, In, Sn or Zn), ωB97M-V is off by a mean of 0.16 eV (1.6%), which passes the limit of 3% that was set beforehand, as do its trends. It had no case like this one, so this counts as unchecked.", "On 16 measured thresholds of dissociative ionisation (of halomethanes, three hydrides and three carbonyls), ωB97M-V is off by a mean of 0.25 eV (2.1%), which passes the limit of 3% that was set beforehand, as do its trends. It had no case like this one, so this counts as unchecked.", "Vertical affinities and the other thresholds have no check of their own."], "check_of_the_search": "120 of these molecules, of up to 25 atoms, were drawn at random and calculated again from other starts, with twice the search. Of 63 main-group ones, 59 kept their ionisation energies and adiabatic affinity within 0.05 eV (about 0.5% of an ionisation energy), and in 1 a value changed by over 0.2 eV or only one search found the ion. Of 57 with a transition metal, 54 kept their ionisation energies and adiabatic affinity within 0.05 eV (about 0.5% of an ionisation energy), and in none a value changed by over 0.2 eV or only one search found the ion.", "check_in_a_second_code": "Psi4 1.11 repeated ωB97M-V's single points for 56 small molecules drawn at random, from its own first guess and with no search for the electronic state. Of 99 adiabatic ionisation energies and affinities, 88 agree within 0.02 eV (about 0.2% of an ionisation energy, or 1% of an affinity), and 9 differ by over 0.1 eV. In 8 of those Psi4's total energies are the higher, as they would be if it stopped in a higher state. The median difference is 0.3 meV. ", "ionisation": {"vertical_ionisation_energy": {"eV": {"ωB97M-V": 9.0, "PBE0-D3(BJ)": 8.81, "r²SCAN-D4": 8.65, "B2GP-PLYP-D3(BJ)": 8.99}, "agreement": "They agree on its sign, and span 0.35 eV (4% of ωB97M-V's).", "of_which_eV": {"spin–orbit": 0.0}}, "adiabatic_ionisation_energy": {"eV": {"ωB97M-V": 8.5, "PBE0-D3(BJ)": 8.32, "r²SCAN-D4": 8.17, "B2GP-PLYP-D3(BJ)": 8.47}, "agreement": "They agree on its sign, and span 0.33 eV (4% of ωB97M-V's).", "of_which_eV": {"zero-point": -0.02, "spin–orbit": 0.0}}, "the_ion's_relaxation_from_the_neutral's_structure_in_ωB97M-V_eV": -0.49, "the_orbital_that_is_emptied_in_ωB97M-V": {"percent_on": {"N 2p": 68, "C 2p": 18}, "rms_radius_Å": 1.6, "without_that_electron_it_is_a": "doublet"}}, "attachment": {"notes": ["At the neutral's structure, SiF3(NiPr2)⁻ isn't bound in these calculations, so no vertical affinity is given.", "No form of SiF3(NiPr2)⁻ was found that holds its electron and lies less than 1 eV above SiF3(NiPr2), in ωB97X-D3(BJ) and without zero-point energy.", "With its dipole of 3.2 D in ωB97M-V, the neutral may hold an electron very weakly at its own structure, farther out than these bases reach."]}, "breaking": {"a_threshold_is": "The least energy that an electron has to bring, for two parts at rest in their lowest forms. An ion can appear later than that, since no barrier or rate of breaking is calculated, and attachment happens only at the molecule's resonances, which aren't calculated either. A negative threshold means that the step gives out energy. To break a bond into neutrals or an ion pair, an electron usually has to excite the molecule first, which can take several eV more than the energy given. Only the breaks that are listed were calculated, and another, such as one within a ligand or the loss of H2 or HX, may need less.", "breaks": [{"parts": [{"species": "SiF2(NiPr2)", "name": "(diisopropylamido)difluorosilicon", "spins": {"SiF2(NiPr2)": "doublet", "SiF2(NiPr2)⁺": "singlet", "SiF2(NiPr2)⁻": "singlet"}, "in_ωB97M-V_eV": {"adiabatic ionisation energy": 6.59, "adiabatic electron affinity": 1.87}, "notes": ["In ωB97M-V the form found of SiF2(NiPr2)⁺ lies 0.17 eV above SiF2 and NiPr2⁺ (rearranged), so it's at best metastable, and a loose complex of those would be lower."]}, {"species": "F", "name": "fluorine atom", "spins": {"F": "doublet", "F⁺": "triplet", "F⁻": "singlet"}, "in_ωB97M-V_eV": {"adiabatic ionisation energy": 17.43, "adiabatic electron affinity": 3.34}}], "thresholds": [{"bond dissociation energy at 0 K": "SiF3(NiPr2) → SiF2(NiPr2) + F", "eV": {"ωB97M-V": 7.04, "PBE0-D3(BJ)": 6.73, "r²SCAN-D4": 6.83, "B2GP-PLYP-D3(BJ)": 6.95}, "agreement": "They agree on its sign, and span 0.31 eV (4% of ωB97M-V's).", "of_which_eV": {"zero-point": -0.11, "spin–orbit": 0.0}}, {"dissociative ionisation": "e⁻ + SiF3(NiPr2) → SiF2(NiPr2)⁺ + F + 2 e⁻", "eV": {"ωB97M-V": 13.63, "PBE0-D3(BJ)": 13.45, "r²SCAN-D4": 13.62, "B2GP-PLYP-D3(BJ)": 13.71}, "agreement": "They agree on its sign, and span 0.26 eV (2% of ωB97M-V's).", "of_which_eV": {"zero-point": -0.12, "spin–orbit": 0.0}, "dissociation_energy_of_SiF3(NiPr2)⁺_into_these_in_ωB97M-V_eV": 5.13}, {"dissociative ionisation": "e⁻ + SiF3(NiPr2) → SiF2(NiPr2) + F⁺ + 2 e⁻", "eV": {"ωB97M-V": 24.47, "PBE0-D3(BJ)": 24.16, "r²SCAN-D4": 24.35, "B2GP-PLYP-D3(BJ)": 24.32}, "agreement": "They agree on its sign, and span 0.31 eV (1% of ωB97M-V's).", "of_which_eV": {"zero-point": -0.11, "spin–orbit": 0.0}, "dissociation_energy_of_SiF3(NiPr2)⁺_into_these_in_ωB97M-V_eV": 15.97}, {"dissociative attachment": "e⁻ + SiF3(NiPr2) → SiF2(NiPr2)⁻ + F", "eV": {"ωB97M-V": 5.17, "PBE0-D3(BJ)": 5.12, "r²SCAN-D4": 5.3, "B2GP-PLYP-D3(BJ)": 5.3}, "agreement": "They agree on its sign, and span 0.18 eV (3% of ωB97M-V's).", "of_which_eV": {"zero-point": -0.19, "spin–orbit": 0.0}}, {"dissociative attachment": "e⁻ + SiF3(NiPr2) → SiF2(NiPr2) + F⁻", "eV": {"ωB97M-V": 3.71, "PBE0-D3(BJ)": 3.51, "r²SCAN-D4": 3.54, "B2GP-PLYP-D3(BJ)": 3.59}, "agreement": "They agree on its sign, and span 0.20 eV (5% of ωB97M-V's).", "of_which_eV": {"zero-point": -0.11, "spin–orbit": 0.0}}, {"ion pair": "e⁻ + SiF3(NiPr2) → SiF2(NiPr2)⁺ + F⁻ + e⁻", "eV": {"ωB97M-V": 10.29, "PBE0-D3(BJ)": 10.23, "r²SCAN-D4": 10.34, "B2GP-PLYP-D3(BJ)": 10.36}, "agreement": "They agree on its sign, and span 0.13 eV (1% of ωB97M-V's).", "of_which_eV": {"zero-point": -0.12, "spin–orbit": 0.0}}]}, {"parts": [{"species": "SiF3", "name": "silicon trifluoride", "spins": {"SiF3": "doublet", "SiF3⁺": "singlet", "SiF3⁻": "singlet"}, "in_ωB97M-V_eV": {"adiabatic ionisation energy": 9.0, "adiabatic electron affinity": 2.54}}, {"species": "NiPr2", "name": "diisopropylaminyl radical", "spins": {"NiPr2": "doublet", "NiPr2⁺": "singlet", "NiPr2⁻": "singlet"}, "in_ωB97M-V_eV": {"adiabatic ionisation energy, to NiPr2⁺ (rearranged)": 4.59, "adiabatic electron affinity": 0.74}, "notes": ["NiPr2⁺ has 1 stretched or broken C–H bond (1.97 Å) and 1 new N–H contact at a bonding distance (1.02 Å).", "In the search's def2-SVP, the lowest form with the neutral's bonds is a triplet 3.8 eV higher, which may not be a minimum."]}], "thresholds": [{"bond dissociation energy at 0 K": "SiF3(NiPr2) → SiF3 + NiPr2", "eV": {"ωB97M-V": 4.59, "PBE0-D3(BJ)": 4.3, "r²SCAN-D4": 4.16, "B2GP-PLYP-D3(BJ)": 4.49}, "agreement": "They agree on its sign, and span 0.43 eV (9% of ωB97M-V's).", "of_which_eV": {"zero-point": -0.16, "spin–orbit": 0.0}}, {"dissociative ionisation": "e⁻ + SiF3(NiPr2) → SiF3⁺ + NiPr2 + 2 e⁻", "eV": {"ωB97M-V": 13.59, "PBE0-D3(BJ)": 13.54, "r²SCAN-D4": 13.4, "B2GP-PLYP-D3(BJ)": 13.6}, "agreement": "They agree on its sign, and span 0.20 eV (1% of ωB97M-V's).", "of_which_eV": {"zero-point": -0.13, "spin–orbit": 0.0}, "dissociation_energy_of_SiF3(NiPr2)⁺_into_these_in_ωB97M-V_eV": 5.1}, {"dissociative ionisation": "e⁻ + SiF3(NiPr2) → SiF3 + NiPr2⁺ (rearranged) + 2 e⁻", "eV": {"ωB97M-V": 9.18, "PBE0-D3(BJ)": 8.94, "r²SCAN-D4": 8.9, "B2GP-PLYP-D3(BJ)": 9.08}, "agreement": "They agree on its sign, and span 0.28 eV (3% of ωB97M-V's).", "of_which_eV": {"zero-point": -0.07, "spin–orbit": 0.0}, "dissociation_energy_of_SiF3(NiPr2)⁺_into_these_in_ωB97M-V_eV": 0.69}, {"dissociative attachment": "e⁻ + SiF3(NiPr2) → SiF3⁻ + NiPr2", "eV": {"ωB97M-V": 2.04, "PBE0-D3(BJ)": 2.01, "r²SCAN-D4": 2.0, "B2GP-PLYP-D3(BJ)": 2.18}, "agreement": "They agree on its sign, and span 0.18 eV (9% of ωB97M-V's).", "of_which_eV": {"zero-point": -0.2, "spin–orbit": 0.0}}, {"dissociative attachment": "e⁻ + SiF3(NiPr2) → SiF3 + NiPr2⁻", "eV": {"ωB97M-V": 3.85, "PBE0-D3(BJ)": 3.67, "r²SCAN-D4": 3.5, "B2GP-PLYP-D3(BJ)": 3.76}, "agreement": "They agree on its sign, and span 0.35 eV (9% of ωB97M-V's).", "of_which_eV": {"zero-point": -0.26, "spin–orbit": 0.0}}, {"ion pair": "e⁻ + SiF3(NiPr2) → SiF3⁻ + NiPr2⁺ (rearranged) + e⁻", "eV": {"ωB97M-V": 6.64, "PBE0-D3(BJ)": 6.66, "r²SCAN-D4": 6.74, "B2GP-PLYP-D3(BJ)": 6.77}, "agreement": "They agree on its sign, and span 0.13 eV (2% of ωB97M-V's).", "of_which_eV": {"zero-point": -0.11, "spin–orbit": 0.0}}]}], "notes": ["In ωB97M-V the lowest dissociative ionisation here is e⁻ + SiF3(NiPr2) → SiF3 + NiPr2⁺ (rearranged) + 2 e⁻, at 9.18 eV. It's the lowest in the other methods too.", "Of the thresholds given, the lowest whose ion keeps its own bonds is e⁻ + SiF3(NiPr2) → SiF3⁺ + NiPr2 + 2 e⁻, at 13.59 eV.", "In ωB97M-V the lowest dissociative attachment here is e⁻ + SiF3(NiPr2) → SiF3⁻ + NiPr2, at 2.04 eV. It's the lowest in the other methods too."]}, "structures": [{"species": "SiF3(NiPr2)", "spin": "singlet", "in_ωB97X-D3(BJ)": {"parts": [{"part": "Si", "count": 1, "Hirshfeld_charge_e": 0.57}, {"part": "F", "count": 3, "distances_Å": {"Si–F": 1.586}, "Hirshfeld_charge_e": -0.19}, {"part": "NiPr2", "count": 1, "distances_Å": {"Si–N": 1.673}, "Hirshfeld_charge_e": 0.0}], "angles_degrees": {"F–Si–F": [105, 108], "F–Si–N": [111, 112, 115]}, "zero_point_energy_eV": 5.635, "atoms_Å": "Si 0.000 0.000 0.000; F -0.244 -0.188 -1.555; F -1.431 -0.206 0.660; F 0.375 1.517 0.266; C 2.614 -2.789 -0.510; C 1.223 -2.412 0.001; C 0.671 -3.435 0.997; N 1.194 -1.039 0.544; C 2.042 -0.745 1.716; C 3.178 0.215 1.359; C 1.213 -0.240 2.899; H 2.963 -2.059 -1.256; H 3.350 -2.825 0.309; H 2.593 -3.785 -0.979; H 0.551 -2.410 -0.873; H 1.303 -3.508 1.897; H -0.346 -3.158 1.315; H 0.630 -4.437 0.540; H 2.493 -1.702 2.019; H 3.846 0.366 2.222; H 3.774 -0.182 0.524; H 2.780 1.197 1.058; H 0.417 -0.958 3.153; H 1.849 -0.096 3.786; H 0.742 0.730 2.673"}}, {"species": "SiF3(NiPr2)⁺", "spin": "doublet", "⟨S²⟩_in_ωB97M-V": 0.75, "starts_relaxed": {"by the learned potential": 28, "by DFT": 3}, "in_ωB97X-D3(BJ)": {"parts": [{"part": "Si", "count": 1, "Hirshfeld_charge_e": 0.69, "Hirshfeld_spin": 0.04}, {"part": "F", "count": 3, "distances_Å": {"Si–F": 1.558}, "Hirshfeld_charge_e": -0.14, "Hirshfeld_spin": 0.01}, {"part": "NiPr2", "count": 1, "distances_Å": {"Si–N": 1.801}, "Hirshfeld_charge_e": 0.72, "Hirshfeld_spin": 0.94}], "angles_degrees": {"F–Si–F": [111, 113], "F–Si–N": [106, 107, 109]}, "zero_point_energy_eV": 5.619, "atoms_Å": "Si 0.000 0.000 0.000; F -0.497 1.405 0.452; F -0.951 -0.681 -1.031; F 0.232 -0.924 1.233; C 0.410 1.809 -2.433; C 1.586 0.872 -2.176; C 1.663 -0.286 -3.202; N 1.568 0.259 -0.847; C 2.854 -0.107 -0.244; C 2.955 -1.622 -0.012; C 3.030 0.714 1.046; H 0.360 2.615 -1.689; H 0.556 2.271 -3.420; H -0.553 1.278 -2.468; H 2.533 1.434 -2.225; H 1.730 0.165 -4.202; H 2.551 -0.914 -3.045; H 0.758 -0.910 -3.158; H 3.621 0.197 -0.971; H 3.988 -1.837 0.300; H 2.755 -2.185 -0.934; H 2.283 -1.971 0.782; H 4.035 0.507 1.442; H 2.951 1.793 0.852; H 2.300 0.425 1.818"}}], "run_times": ["ωB97X-D3(BJ) relaxations of a neutral species, with its vibrations, and its single points in four functionals and with spin–orbit coupling, and its ions at that structure, its Hartree–Fock orbitals and its dipole in small fields, in PySCF (25 atoms): 1,098 s on 16 vCPUs (AMD EPYC).", "search over the ions' shapes, conformers and spins, with the learned potential OrbMol-v2, 4 runs (4 to 25 atoms): 16 to 314 s each on 4 vCPUs (AMD EPYC).", "ωB97X-D3(BJ) relaxations of a cation, with its vibrations, and its single points in four functionals and with spin–orbit coupling, in PySCF (25 atoms): 1,517 s on 16 vCPUs (AMD EPYC).", "ωB97X-D3(BJ) relaxations of an anion, in PySCF (25 atoms): 780 s on 16 vCPUs (AMD EPYC).", "search over shapes, conformers and spins, with the learned potential OrbMol-v2 (24 atoms): 54 s on 4 vCPUs (Intel Xeon).", "ωB97X-D3(BJ) relaxations of a neutral species, with its vibrations, and its single points in four functionals and with spin–orbit coupling, and its ions at that structure, its Hartree–Fock orbitals and its dipole in small fields, in PySCF, 2 runs (21 to 24 atoms): 1,342 to 3,027 s each on 8 vCPUs (AMD EPYC).", "ωB97X-D3(BJ) relaxations of a cation, with its vibrations, and its single points in four functionals and with spin–orbit coupling, in PySCF, 2 runs (21 to 24 atoms): 975 to 1,350 s each on 8 vCPUs (AMD EPYC, Intel Xeon).", "ωB97X-D3(BJ) relaxations of an anion, with its vibrations, and its single points in four functionals and with spin–orbit coupling, in PySCF, 2 runs (21 to 24 atoms): 511 to 2,184 s each on 8 vCPUs (AMD EPYC).", "ωB97X-D3(BJ) relaxations of a neutral species, with its vibrations, and its single points in four functionals and with spin–orbit coupling, and its ions at that structure, its Hartree–Fock orbitals and its dipole in small fields, in PySCF, 2 runs (1 to 4 atoms): 14 to 106 s each on 4 vCPUs (AMD EPYC, Intel Xeon).", "ωB97X-D3(BJ) relaxations of a cation, with its vibrations, and its single points in four functionals and with spin–orbit coupling, in PySCF, 2 runs (1 to 4 atoms): 10 to 104 s each on 4 vCPUs (AMD EPYC).", "ωB97X-D3(BJ) relaxations of an anion, with its vibrations, and its single points in four functionals and with spin–orbit coupling, in PySCF, 2 runs (1 to 4 atoms): 13 to 92 s each on 4 vCPUs (AMD EPYC, Intel Xeon)."]}